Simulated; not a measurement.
{"formula": "Ra4Te3Se", "space_group": "Cmmm", "property": "refractive index and optical absorption", "method": {"name": "r²SCAN+rVV10 by independent particles, moved to HSE06's gap, without excitons, local fields, phonons or spin–orbit coupling", "program": "dft", "known_error": "In our tests on 54 crystals with direct gaps over 1.2 eV, it missed the refractive index measured below the gap by 3% on average, while Abbe numbers were about a quarter too high, and absorption near the edge was often only half the measured."}, "notes": ["If p, d or f levels of Te form a band edge, spin–orbit coupling mixes them, which can brighten a weak or forbidden transition, though not one that parity forbids.", "The onsets share the error of HSE06's gap. In our tests on 150 semiconductors to which it gave 1 to 4 eV, HSE06 missed the measured gap by 0.3 eV on average, and was up to about 1 eV too narrow in ionic ones.", "The remaining notes are on the crystal's structure and ground state.", "Nearly all the compounds of Ra from which the hull is built are copies of like elements' compounds, so a missing competing phase is likelier than usual.", "The gap in r²SCAN+rVV10 is typically 20 to 30% too narrow, by our tests.", "With spin–orbit coupling a gap in r²SCAN+rVV10 is usually too narrow, so it needn't be nearer the real one than the gap without."], "caution": "Some of these results are doubtful; see the notes after them.", "values": {"refractive_index_at_long_wavelengths": 2.26, "electronic_permittivity": 5.12, "refractive_index_at_589_nm": 2.44, "refractive_index_at_589_nm_by_polarisation": {"along a": 2.44, "along b": 2.43, "along c": 2.43}, "birefringence_at_long_wavelengths": 0.002, "birefringence_at_589_nm": 0.002, "abbe_number": null, "onset_of_direct_absorption_at_1_per_μm_eV": 2.8, "onset_above_band_gap_eV": 0.23, "onset_of_direct_absorption_at_10_per_μm_eV": 3.09, "direct_absorption_at_589_nm_per_μm": 0, "efficiency_of_an_ideal_solar_cell_0.5_μm_thick_by_direct_absorption_percent": 6.6}, "structure": {"cell": {"a": 10.067, "b": 14.228, "c": 5.028}, "sites": [["Ra", "4g", 0.2404, 0, 0], ["Ra", "4j", 0, 0.2448, 0.5], ["Te", "2c", 0.5, 0, 0.5], ["Te", "4e", 0.25, 0.25, 0], ["Se", "2d", 0, 0, 0.5]], "relaxed_in": "r²SCAN+rVV10", "starting_structure": "a guess, made by putting other elements into another crystal's structure, with its cell estimated from like compounds, by learned potentials and a fit to DFT's volumes"}, "ground_state": {"method": "r²SCAN+rVV10", "program": "dft", "energy_above_hull_meV_per_atom": 14, "magnetic_order": "none"}, "notes_on_the_results": {"notes": ["Every transition is moved up by 0.41 eV, which makes the least direct gap 2.58 eV, as in HSE06. That is also its band gap.", "The transition across r²SCAN+rVV10's least direct gap, at Γ, is forbidden or nearly so: its Kane energy 2|p|²/m is under 0.01 eV. The first transition at that point whose mean Kane energy is 1 eV or more lies 0.23 eV higher.", "The polarisations' onsets lie close together: their spread, from where one reaches 1 per μm to where all do, is 0.02 eV.", "Up to 10 eV, the mean ε₂, smoothed by 0.1 eV, has peaks of 7.8 at 5.8 eV, 8.3 at 6.6 eV and 1.8 at 9.5 eV.", "The mean index rises by 0.1833 from 656 to 486 nm, for an Abbe number of 7.8, which doesn't count, since the crystal absorbs at or near those wavelengths.", "Sunlight (AM1.5G) offers 5.3 mA/cm² above the band gap of 2.58 eV, of which a film 500 nm thick on a mirror, with no reflection at its front, absorbs 3.2. With only the radiative loss of a perfect absorber with that gap, a film's efficiency would be 6.6%.", "Spin–orbit coupling, which is left out, narrows the least direct gap by 0.29 eV, and may move the onsets by as much."]}, "run_times": {"this_property": ["HSE06 single point with band energies (8 atoms, 45 k-points, bands at 5 k-points): 26 s on 32 vCPUs (Intel Xeon).", "r²SCAN+rVV10 single point with independent-particle optics, 2 runs (8 atoms, 54 k-points): 52 s (1 k-point for the optics, 39 empty bands) and 13 min (80 empty bands, k·p interpolation between the k-points) on 4 vCPUs (Intel Xeon).", "Together these used 69 vCPU-minutes."]}}